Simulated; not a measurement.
{"formula": "CaAuGe", "space_group": "Imm2", "property": "electric field gradients and quadrupole couplings", "method": {"name": "r²SCAN", "program": "dft", "known_error": "These runs use's own PAW data, which differ from the ground state's."}, "notes": ["The gradients are for atoms at rest. Vzz is the tensor's principal value of largest size. A coupling is the size of eQVzz/h, for the isotope's tabulated quadrupole moment Q (Stone, IAEA, INDC(NDS)-0833, 2021). A site's number counts its element's sites in the structure's order.", "Spin–orbit coupling is left out, which can move the gradients at and beside Au. In our tests it moved some heavy elements' by next to nothing, and Bi's in Bi₂Se₃ by over half."], "caution": "Some of these results are doubtful; see the notes after them.", "values": {"sites": {"Ca1": {"Vzz_1e21_V_per_m2": 0.91, "asymmetry": 0.99, "isotope": "43Ca", "quadrupole_coupling_size_MHz": 0.896, "highest_NQR_line_MHz": 0.172}, "Ca2": {"Vzz_1e21_V_per_m2": 0.71, "asymmetry": 0.77, "isotope": "43Ca", "quadrupole_coupling_size_MHz": 0.701, "highest_NQR_line_MHz": 0.141}, "Au": {"Vzz_1e21_V_per_m2": 40.3, "asymmetry": 0.12, "Vzz_axis": "at 89° to its shortest bond (to Ge)", "isotope": "197Au", "quadrupole_coupling_size_MHz": 533, "highest_NQR_line_MHz": 267}, "Ge": {"Vzz_1e21_V_per_m2": 7.74, "asymmetry": 0.05, "isotope": "73Ge", "quadrupole_coupling_size_MHz": 36.7, "highest_NQR_line_MHz": 6.11}}}, "structure": {"cell": {"a": 4.54, "b": 7.076, "c": 7.831}, "sites": [["Ca", "2a", 0, 0, 0], ["Ca", "2b", 0, 0.5, 0.0655], ["Au", "4d", 0, 0.224, 0.3685], ["Ge", "4d", 0, 0.3096, 0.7009]], "relaxed_in": "r²SCAN", "starting_structure": "a calculated one from the Open Quantum Materials Database"}, "ground_state": {"method": "r²SCAN", "program": "dft", "energy_above_hull_meV_per_atom": 0, "magnetic_order": "none"}, "notes_on_the_results": {"notes": ["Among the atoms of Au, Vzz lies along 2 different directions.", "By Löwdin's projections in the DFT code, Au's d orbitals hold 9.62 electrons, and dxy + dx²−y² − (dxz + dyz)/2 − dz² is −0.05, with z along the axis of Vzz. These counts move charge from anions to cations, so they compare only between sites with like neighbours, and to about 0.03 electron. A positive imbalance makes Vzz more positive, but uneven p orbitals, which aren't counted, often outweigh it.", "The gradient at Au is less sure than the known error says. Those of linear gold(I) were 11 to 38% too small, and those of square-planar gold(III) up to 1.9 mm/s off, most of all where the measured one is near zero.", "At Ca1, Ca2 and Ge, a coarser mesh of k-points may change the gradient by up to a quarter, or by 0.04 × 10²¹ V/m² where it is small.", "Where the asymmetry is near 1, Vzz's sign and axis say little."]}, "run_times": {"this_property": ["r²SCAN single point with electric field gradients (6 atoms, 3,456 k-points): 6.1 min on 4 vCPUs (Intel Xeon).", "r²SCAN single point with electric field gradients on a coarser k-mesh as a check (6 atoms, 1,440 k-points): 62 s on 4 vCPUs (Intel Xeon).", "r²SCAN single point (6 atoms, 768 k-points): 38 s on 4 vCPUs (AMD EPYC).", "Together these used 31 vCPU-minutes."]}}